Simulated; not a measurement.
{"formula": "Na4CaH6", "space_group": "Cmcm", "property": "relaxed structure and formation energy", "method": {"name": "r²SCAN", "program": "dft", "known_error": "On compounds other than oxides and halides in our tests, it missed measured formation enthalpies by 0.06 eV per atom and volumes by 1.6% on average. Its competing phases and elements may have used any of our builds. Put on one zero, their energies agreed within 0.13 meV per atom in nine of ten, but about one magnetic run in fifty ended in another state."}, "notes": ["A learned potential took the relaxation's first steps, and DFT finished it. No distortion of lower symmetry was looked for, except any that an order of spins or orbitals brings, so the crystal may be unstable against one.", "The hull is built from a list of measured and predicted phases of these elements, in the same method. Most of those were relaxed by a learned potential and then loosely by DFT, which in a few left the potential's cell as it was.", "The formation energy leaves out zero-point energy, which matters with so much hydrogen.", "A label such as Na1 counts that element's sites, in the structure's order.", "The formation energy is relative to bcc Na, fcc Ca and H₂ molecules.", "Our list of phases has no other structure of this formula, so none was compared.", "The gap in r²SCAN is typically 20 to 30% too narrow, by our tests."], "values": {"formation_energy_eV_per_atom": -0.357, "energy_above_hull_meV_per_atom": 36, "cohesive_energy_eV_per_atom": 2.21, "band_gap_eV": 3.54, "gap_is_direct": false, "least_direct_gap_eV": 3.71, "density_g_per_cm3": 1.53, "volume_Å3_per_atom": 13.64, "magnetic_order": "none", "dimensions_of_bonding": 3, "is_polar": false, "nearest_neighbours_Å": {"Na–H": 2.22, "Ca–H": 2.24}, "neighbours": {"Na1 and Na2": "6 H at 2.22 to 2.47 Å [NaH₆ octahedron, uneven bonds, angles 84 to 99°]", "Ca": "8 H (2 at 2.24, 4 at 2.40 and 2 at 2.78 Å)", "H1": "6 Na (4 at 2.38 and 2 at 2.40 Å)", "H2": "2 Na at 2.22 Å and 2 Ca at 2.24 Å", "H3": "5 Na (2 at 2.35, 2 at 2.36 and 1 at 2.47 Å) and 1 Ca at 2.78 Å", "H4": "3 Na (1 at 2.23 and 2 at 2.47 Å) and 2 Ca at 2.40 Å"}, "shortest_distances_of_other_pairs_Å": {"Na–Na": 3.31, "Ca–Ca": 3.33, "Na–Ca": 3.44}, "lowest_mixture_of_other_formulas": [{"formula": "NaH", "space_group": "Fm-3m", "share_of_atoms": 0.727, "formation_energy_eV_per_atom": -0.288, "structure_is_from": "the Materials Project"}, {"formula": "CaH2", "space_group": "Pnma", "share_of_atoms": 0.273, "formation_energy_eV_per_atom": -0.673, "structure_is_from": "the Materials Project"}], "energy_above_that_mixture_meV_per_atom": 36}, "structure": {"cell": {"a": 3.335, "b": 11.091, "c": 16.223}, "sites": [["Na", "8f", 0, 0.0932, 0.1336], ["Na", "8f", 0, 0.3619, 0.0446], ["Ca", "4c", 0, 0.8338, 0.25], ["H", "4a", 0, 0, 0], ["H", "4c", 0, 0.1985, 0.25], ["H", "8f", 0, 0.2697, 0.594], ["H", "8f", 0, 0.4385, 0.1716]], "relaxed_in": "r²SCAN", "before_relaxation": {"source": "a calculated one from the Alexandria database", "space_group": "Cmcm", "cell": {"a": 3.335, "b": 11.07, "c": 16.189}, "sites": [["Na", "8f", 0, 0.0924, 0.1338], ["Na", "8f", 0, 0.3618, 0.0445], ["Ca", "4c", 0, 0.8323, 0.25], ["H", "4a", 0, 0, 0], ["H", "4c", 0, 0.1971, 0.25], ["H", "8f", 0, 0.2696, 0.5944], ["H", "8f", 0, 0.4376, 0.1721]]}}, "notes_on_the_results": {"notes": ["Through its 6 H, Na1 shares edges with 7 Na and 3 Ca, and corners with 4 Na (Na–H–Na 117 to 180°) and 2 Ca. Through its 6 H, Na2 shares edges with 10 Na and 2 Ca, and corners with 4 Na (Na–H–Na 176 to 180°) and 1 Ca. Through its 8 H, Ca shares faces with 2 Ca, edges with 10 Na, and corners with 6 Na.", "The relaxed crystal is itself among the listed phases, one from Alexandria.", "No moments survive from a start with parallel spins.", "The band gap is indirect, from a point near k = (0.31, 0, 0.08) to Γ. The least direct gap lies at a point near k = (0, 0, 0.18). Here k is in the reciprocal axes of the conventional cell."]}, "run_times": {"relaxation_and_ground_state": ["The learned potential PET-MAD, first guess at the structure, which DFT may not use (22 atoms): 10 s on 4 vCPUs (AMD EPYC).", "r²SCAN single point (22 atoms, 40 k-points, spin-polarised): 21 s on 4 vCPUs (Intel Xeon).", "r²SCAN single point (22 atoms, 160 k-points): 12 s on 16 vCPUs (Intel Xeon).", "r²SCAN relaxation (22 atoms, 40 k-points, 5 steps): 9 s on 16 vCPUs (Intel Xeon).", "r²SCAN single point with band energies (22 atoms, 40 k-points, bands at 51 k-points): 8 s on 16 vCPUs (Intel Xeon).", "r²SCAN single point with band energies, 2 runs (22 atoms, 40 k-points): 13 s (bands at 12 k-points) and 13 s (bands at 8 k-points) on 4 vCPUs (Intel Xeon).", "Together these used 12 vCPU-minutes."]}}